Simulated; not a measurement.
{"material": "P4/mmm MnAl(001) on I-42d ZnSnSb₂(100)", "family": "metals on semiconductors and insulators", "design": {"substrate": "ZnSnSb2", "film": "MnAl", "fit": 1}, "method": "One abrupt interface between two stoichiometric slabs in vacuum, at 0 K, with the film strained to the substrate. Indices are on the axes of each space group's standard setting. Each crystal was relaxed beforehand in r²SCAN+rVV10 in VASP. The learned potential PET-MAD ranked its faces and endings, and with D3 chose the arrangement, and but for magnetic metals and some other magnets set the film's thinning and inner displacements and each slab's far face, which DFT holds as they are. r²SCAN+rVV10 in our DFT code (PAW, 480 eV, dipole correction) relaxed up to 6 Å on each side of the interface, and the same atoms of each slab alone, for up to three pairs of endings. The values are those of the pair with the highest work of separation less the cost of its two cuts, which is the potential's less what the bare slabs gain in DFT. Band edges are those of the unstrained bulk crystals in HSE06, plus any spin–orbit shift from r²SCAN in VASP, lined up by the atoms' potentials in each slab's middle, and followed to the interface along any field there.", "check_against_measurements": {"summary": "The barriers were compared with published measurements on 249 pairs, whatever face was measured and with a pair's two barriers related by its measured gap, and were 0.45 eV off for electrons and 0.53 for holes (root mean square), with the largest misses on wide gaps. Their differences between two substrates under one metal beat predicting none, though for electrons only narrowly without the gaps of over 5 eV, but those between two metals on one substrate didn't: they were 0.44 eV off against 0.38, though 70% of those measured at 0.2 eV or more had the right sign. The works were compared with those of 62 pairs, mostly from liquid drops on ceramics or glass and then raised by 28% (the median by which the solid metals' calculated surface energies exceed their liquids' measured surface tensions), and were 0.76 J/m² too high on average, most of all on nitrides, SiC and diamond, and their differences were worse than predicting none (1.04 against 0.54 J/m²). The dipole is unchecked. Where two metals' barriers were calculated to differ by 0.65 eV or more, the measured difference was typically a third of that, so a ranking of metals is the calculation's, and may not hold in real contacts. The 25 electron barriers that were calculated at 0.6 eV or less, with 1.5 eV or more for holes, were 0.5 eV too low on average. About a fifth of the library was added after this comparison: most of its magnets, ordered alloys and semimetals, every crystal of over 24 atoms, and those with Pr, Nd or a noble gas. Eleven electron barriers with those metals, seven of them Cr's, were then 0.77 eV off, or 0.43 without Cr on BN, which was 2.2 eV too low. Three more were stopped unfinished.", "properties": {"electron barrier": {"bar": "missed, with an error in a change of substrate of 0.63 eV, against a bar of 0.40 and 1.31 for predicting no change", "least_change_taken_as_resolved": "0.65 eV"}, "hole barrier": {"bar": "missed, with an error in a change of substrate of 0.80 eV, against a bar of 0.40 and 1.71 for predicting no change", "least_change_taken_as_resolved": "0.8 eV"}}, "failed": {"a barrier's change between two metals on one substrate": "an error of 0.44 eV, against a bar of 0.40 and 0.38 for predicting no change", "work of separation": "an error in a change of 1.04 J/m², against a bar of 0.45 and 0.54 for predicting no change"}}, "warnings": ["r²SCAN often makes a magnetic metal's moments too large, as it may MnAl's.", "Nothing tests how far the two crystals would react in time, or whether this interface could be grown. Other faces, endings or oxygen contents can give very different values."], "caution": "Some of these results are doubtful; see the notes after them.", "substrate": {"formula": "ZnSnSb2", "space_group": "I-42d", "lattice_lengths_A": [6.287, 6.287, 12.616], "face": "(100)", "cells_in_the_ending": 1, "outer_planes_before_relaxing": "Sb₂, Zn₂Sn₂ at 1.7 Å (the cut goes through a plane of Sb₃, and leaves it partly filled, with Sb₂)", "on_the_relaxed_bare_face": "each element's outermost atom lies at a depth of 0.0 Å for Sb, 1.7 Å for Sn and 1.8 Å for Zn", "hse06_gap_eV": 0.36, "r2scan_rvv10_gap_without_spin_orbit_coupling_eV": 0.23, "spin_orbit_coupling_included": true, "bare_ionisation_energy_eV": 4.48, "bare_electron_affinity_eV": 4.12}, "film": {"formula": "MnAl", "space_group": "P4/mmm", "lattice_lengths_A": [2.79, 2.79, 3.52], "face": "(001)", "cells_in_the_ending": 1, "outer_planes_before_relaxing": "Mn, Al at 1.8 Å", "on_the_relaxed_bare_face": "each element's outermost atom lies at a depth of 0.0 Å for Mn and 1.7 Å for Al", "note": "The lattice lengths are the unstrained crystal's, and the bare levels the strained film's.", "bare_work_function_eV": 3.84}, "fit": "10 cells of MnAl(001) on 1 of ZnSnSb₂(100), with [120] along [010], in 79.3 Å² and 136 atoms; the film is strained by +1.1% and +0.8% in the plane and −1.0% along its normal", "values": {"electron_barrier_eV": 0.56, "hole_barrier_eV": -0.2, "work_of_separation_J_per_m2": 1.78, "shortest_distance_across_A": 2.56, "interface_dipole_eV": -0.84}, "standard_errors": {"electron_barrier_eV": 0.2, "hole_barrier_eV": 0.2, "interface_dipole_eV": 0.2}, "definitions": {"electron_barrier_eV": "The substrate's conduction edge less the Fermi level.", "hole_barrier_eV": "The Fermi level less the substrate's valence edge.", "work_of_separation_J_per_m2": "The energy to part the interface into two relaxed slabs, with the film still strained.", "shortest_distance_across_A": "The shortest distance between an atom of the substrate and one of the film.", "interface_dipole_eV": "How far joining raises the film's levels against the substrate's, from where a common vacuum level puts them.", "standard_errors": "Rough allowances for tied endings, a field in a slab, charge in r²SCAN's bands or a semimetal's gap on the k-mesh. They aren't statistical, and leave out the method's own error."}, "search": ["the learned potential PET-MAD, with D3's dispersion, relaxed 32 placings of 2 pairs of endings, and has a work of separation of 2.95 J/m² for this one", "ZnSnSb₂ ends, before relaxing and in one cell of its face, in Sb₂, Zn₂Sn₂ at 1.7 Å (the cut goes through a plane of Sb₃, and leaves it partly filled, with Sb₂)", "MnAl ends, before relaxing and in one cell of its face, in Mn, Al at 1.8 Å", "the potential has no spin, and was given Cr in place of Mn", "in the search, magnetic MnAl kept its bulk's structure throughout"], "other_endings": ["in the same DFT with MnAl ending in Al, Mn at 1.8 Å, which ranks 0.42 J/m² behind: electron barrier 0.39 eV, hole barrier −0.03 eV, dipole −0.10 eV and work of separation 1.34 J/m², with a bare work function of 4.41 eV for MnAl and Al–Zn nearest across (its joined cell's furthest atom, of Sb, moved 2.11 Å; less sure, for charge in r²SCAN's own bands, a negative barrier, a rearranged joined cell and a rearranged bare slab)"], "bonding": "shortest distance across 2.56 Å (Mn–Zn, the film's atom first); contacts within 1.17 times their covalent radii and 0.7 Å of both atoms' shortest: Mn–Zn 10.1 per nm² at 2.56–2.84 Å, Mn–Sb 17.7 per nm² at 2.71–3.23 Å, Mn–Sn 10.1 per nm² at 2.74–3.16 Å", "magnetism": ["bulk MnAl is antiferromagnetic, with 3.1 µB on Mn, which came lowest from 6 collinear starts in VASP's r²SCAN before it was relaxed, by 30 meV for each magnetic atom; longer and non-collinear orders weren't tried, and the real crystal's may differ", "in our DFT code's spheres, which differ from VASP's, its magnetic atoms nearest the interface have 3.2 to 3.6 µB on Mn, against 3.8 µB on Mn at the bare face; inside the slab they have 3.1 µB on Mn", "MnAl's cells are counted as magnetic ones, and its slab's moments needn't cancel", "with spins started as in the bulk, the joined cell has 0.8 µB, and its parts 9.3"], "moments_of_the_structures_atoms_bohr_magnetons": [0.0, -0.0, 0.0, 0.0, 0.0, 0.0, 0.0, 0.0, -0.0, 0.0, 0.0, -0.0, 0.0, 0.0, 0.0, -0.0, 0.0, -0.0, 0.0, -0.0, -0.0, -0.0, -0.0, 0.0, -0.0, 0.0, -0.0, -0.0, 0.0, -0.0, 0.0, -0.0, -0.0, -0.0, 0.0, 0.0, -0.0, -0.0, -0.0, 0.0, -0.0, -0.0, -0.0, -0.01, 0.01, -0.0, 0.01, -0.01, 0.02, -0.09, -0.03, -0.03, -0.04, -0.01, -0.14, -0.08, 0.02, -3.14, -0.0, 3.08, -0.0, -3.11, -0.02, 3.3, 0.02, -3.14, -0.0, 3.08, -0.0, -3.11, -0.01, 3.38, 0.02, -3.14, -0.0, 3.08, -0.0, -3.14, -0.01, 3.25, 0.02, -3.14, -0.0, 3.09, -0.0, -3.16, -0.01, 3.43, 0.02, -3.14, -0.0, 3.09, -0.0, -3.16, -0.01, 3.58, 0.02, -3.14, -0.0, 3.08, -0.0, -3.15, -0.02, 3.47, 0.02, -3.14, -0.0, 3.08, -0.0, -3.14, -0.01, 3.32, 0.02, -3.14, -0.0, 3.08, -0.0, -3.16, -0.02, 3.61, 0.02, -3.14, -0.0, 3.08, -0.0, -3.13, -0.01, 3.42, 0.02, -3.14, -0.0, 3.08, -0.0, -3.14, -0.01, 3.39], "structure": {"cell_A": [[6.287, 0.0, 0.0], [0.0, 12.616, 0.0], [0.0, 0.0, 48.0]], "symbols": "Sb Sb Zn Zn Sn Sn Sb Sb Sb Sb Zn Zn Sn Sn Sb Sb Sb Sb Zn Zn Sn Sn Sb Sb Sb Sb Zn Zn Sn Sn Sb Sb Sb Sb Zn Zn Sn Sn Sb Sb Sb Sb Zn Zn Sn Sn Sb Sb Sb Sb Zn Zn Sn Sn Sb Sb Al Mn Al Mn Al Mn Al Mn Al Mn Al Mn Al Mn Al Mn Al Mn Al Mn Al Mn Al Mn Al Mn Al Mn Al Mn Al Mn Al Mn Al Mn Al Mn Al Mn Al Mn Al Mn Al Mn Al Mn Al Mn Al Mn Al Mn Al Mn Al Mn Al Mn Al Mn Al Mn Al Mn Al Mn Al Mn Al Mn Al Mn Al Mn Al Mn Al Mn", "substrate_atoms": 56, "positions_from_the_learned_potential_A": [[5.5, 4.49, 6.89], [1.2, 2.34, 6.84], [2.34, 8.56, 8.97], [0.42, 0.64, 8.68], [3.28, 3.42, 8.52], [0.52, 6.52, 8.59], [1.5, 11.02, 9.76], [4.62, 7.72, 10.01], [4.75, 1.57, 10.09], [1.66, 4.73, 10.43], [6.25, 3.11, 11.63], [3.2, 6.33, 11.72], [6.22, 9.46, 11.59], [3.09, 12.53, 11.63], [4.72, 4.73, 13.05], [1.4, 1.58, 13.22], [1.74, 7.88, 13.22], [4.72, 11.04, 13.38], [3.14, 9.46, 14.79], [0.0, 0.0, 14.79], [3.14, 3.15, 14.79], [0.0, 6.31, 14.79], [1.57, 11.04, 16.19], [4.55, 7.88, 16.36], [4.88, 1.58, 16.36], [1.57, 4.73, 16.53], [0.0, 3.15, 17.93], [3.14, 6.31, 17.93], [0.0, 9.46, 17.93], [3.14, 0.0, 17.93], [4.72, 4.73, 19.33], [1.4, 1.58, 19.5], [1.74, 7.88, 19.5], [4.72, 11.04, 19.67], [3.14, 9.46, 21.07], [0.0, 0.0, 21.07], [3.14, 3.15, 21.07], [0.0, 6.31, 21.07], [1.57, 11.04, 22.48], [4.55, 7.88, 22.65], [4.88, 1.58, 22.65], [1.57, 4.73, 22.81], [6.02, 3.38, 24.25], [3.34, 6.14, 24.26], [5.84, 9.89, 24.2], [3.56, 12.23, 24.26], [4.63, 4.7, 26.33], [1.42, 1.37, 24.89], [1.78, 8.23, 24.87], [5.94, 10.55, 27.15], [2.27, 9.38, 27.23], [1.08, 0.31, 27.25], [2.1, 3.07, 27.04], [4.53, 7.8, 26.91], [4.77, 1.47, 27.09], [1.09, 6.6, 27.14], [3.48, 11.72, 41.16], [1.59, 11.09, 39.41], [3.48, 11.72, 37.67], [1.59, 11.09, 35.93], [3.48, 11.72, 34.19], [1.59, 11.09, 32.45], [3.48, 11.72, 30.7], [1.59, 11.09, 28.96], [4.74, 1.63, 41.16], [2.85, 1.0, 39.41], [4.74, 1.63, 37.67], [2.85, 1.0, 35.93], [4.74, 1.63, 34.19], [2.85, 1.0, 32.45], [4.74, 1.63, 30.7], [2.85, 1.0, 28.96], [0.96, 0.37, 41.16], [5.37, 12.36, 39.41], [0.96, 0.37, 37.67], [5.37, 12.36, 35.93], [0.96, 0.37, 34.19], [5.37, 12.36, 32.45], [0.96, 0.37, 30.7], [5.37, 12.36, 28.96], [3.48, 5.42, 41.16], [1.59, 4.79, 39.41], [3.48, 5.42, 37.67], [1.59, 4.79, 35.93], [3.48, 5.42, 34.19], [1.59, 4.79, 32.45], [3.48, 5.42, 30.7], [1.59, 4.79, 28.96], [5.99, 4.15, 41.16], [4.11, 3.52, 39.41], [5.99, 4.15, 37.67], [4.11, 3.52, 35.93], [5.99, 4.15, 34.19], [4.11, 3.52, 32.45], [5.99, 4.15, 30.7], [4.11, 3.52, 28.96], [2.22, 2.89, 41.16], [0.34, 2.26, 39.41], [2.22, 2.89, 37.67], [0.34, 2.26, 35.93], [2.22, 2.89, 34.19], [0.34, 2.26, 32.45], [2.22, 2.89, 30.7], [0.34, 2.26, 28.96], [4.74, 7.94, 41.16], [2.85, 7.31, 39.41], [4.74, 7.94, 37.67], [2.85, 7.31, 35.93], [4.74, 7.94, 34.19], [2.85, 7.31, 32.45], [4.74, 7.94, 30.7], [2.85, 7.31, 28.96], [0.96, 6.68, 41.16], [5.37, 6.05, 39.41], [0.96, 6.68, 37.67], [5.37, 6.05, 35.93], [0.96, 6.68, 34.19], [5.37, 6.05, 32.45], [0.96, 6.68, 30.7], [5.37, 6.05, 28.96], [5.99, 10.46, 41.16], [4.11, 9.83, 39.41], [5.99, 10.46, 37.67], [4.11, 9.83, 35.93], [5.99, 10.46, 34.19], [4.11, 9.83, 32.45], [5.99, 10.46, 30.7], [4.11, 9.83, 28.96], [2.22, 9.2, 41.16], [0.34, 8.57, 39.41], [2.22, 9.2, 37.67], [0.34, 8.57, 35.93], [2.22, 9.2, 34.19], [0.34, 8.57, 32.45], [2.22, 9.2, 30.7], [0.34, 8.57, 28.96]], "relaxed_positions_A": [[5.5, 4.49, 6.89], [1.2, 2.34, 6.84], [2.34, 8.56, 8.97], [0.42, 0.64, 8.68], [3.28, 3.42, 8.52], [0.52, 6.52, 8.59], [1.5, 11.02, 9.76], [4.62, 7.72, 10.01], [4.75, 1.57, 10.09], [1.66, 4.73, 10.43], [6.25, 3.11, 11.63], [3.2, 6.33, 11.72], [6.22, 9.46, 11.59], [3.09, 12.53, 11.63], [4.72, 4.73, 13.05], [1.4, 1.58, 13.22], [1.74, 7.88, 13.22], [4.72, 11.04, 13.38], [3.14, 9.46, 14.79], [0.0, 0.0, 14.79], [3.14, 3.15, 14.79], [0.0, 6.31, 14.79], [1.57, 11.04, 16.19], [4.55, 7.88, 16.36], [4.88, 1.58, 16.36], [1.57, 4.73, 16.53], [0.0, 3.15, 17.93], [3.14, 6.31, 17.93], [0.0, 9.46, 17.93], [3.14, 0.0, 17.93], [4.72, 4.73, 19.33], [1.4, 1.58, 19.5], [1.74, 7.88, 19.5], [4.72, 11.04, 19.67], [3.14, 9.46, 21.07], [0.0, 0.0, 21.07], [3.14, 3.15, 21.07], [0.0, 6.31, 21.07], [1.57, 11.04, 22.48], [4.55, 7.88, 22.65], [4.88, 1.58, 22.65], [1.57, 4.73, 22.81], [6.06, 3.34, 24.24], [3.35, 6.13, 24.23], [5.85, 9.91, 24.23], [3.57, 12.21, 24.24], [4.59, 4.61, 26.2], [1.34, 1.17, 25.09], [1.87, 8.29, 25.04], [5.86, 10.51, 27.31], [2.19, 9.41, 27.41], [1.06, 0.21, 27.48], [2.11, 3.1, 27.03], [4.48, 7.75, 26.95], [4.72, 1.39, 27.26], [1.08, 6.58, 27.25], [3.45, 11.68, 41.41], [1.57, 11.05, 39.67], [3.45, 11.68, 37.93], [1.57, 11.05, 36.19], [3.45, 11.68, 34.45], [1.57, 11.05, 32.71], [3.45, 11.68, 30.97], [1.56, 11.05, 29.28], [4.71, 1.59, 41.41], [2.82, 0.96, 39.67], [4.71, 1.59, 37.93], [2.82, 0.96, 36.19], [4.71, 1.59, 34.45], [2.83, 0.97, 32.71], [4.72, 1.61, 30.96], [2.85, 0.95, 29.2], [0.94, 0.33, 41.41], [5.34, 12.31, 39.67], [0.94, 0.33, 37.93], [5.34, 12.31, 36.19], [0.94, 0.33, 34.45], [5.34, 12.32, 32.7], [0.95, 0.34, 30.97], [5.34, 12.31, 29.28], [3.45, 5.37, 41.41], [1.57, 4.74, 39.67], [3.45, 5.37, 37.93], [1.57, 4.74, 36.19], [3.45, 5.37, 34.45], [1.56, 4.74, 32.67], [3.47, 5.37, 30.89], [1.58, 4.73, 29.17], [5.97, 4.11, 41.41], [4.08, 3.48, 39.67], [5.97, 4.11, 37.93], [4.08, 3.48, 36.19], [5.97, 4.11, 34.45], [4.08, 3.5, 32.7], [5.96, 4.12, 30.88], [4.12, 3.47, 29.06], [2.19, 2.85, 41.41], [0.31, 2.22, 39.67], [2.19, 2.85, 37.93], [0.31, 2.22, 36.19], [2.19, 2.85, 34.45], [0.31, 2.24, 32.7], [2.21, 2.85, 30.93], [0.33, 2.2, 29.16], [4.71, 7.9, 41.41], [2.82, 7.27, 39.67], [4.71, 7.9, 37.93], [2.82, 7.27, 36.19], [4.71, 7.9, 34.45], [2.83, 7.25, 32.68], [4.71, 7.88, 30.94], [2.82, 7.31, 29.22], [0.94, 6.64, 41.41], [5.34, 6.0, 39.67], [0.94, 6.64, 37.93], [5.34, 6.0, 36.19], [0.94, 6.64, 34.45], [5.34, 5.99, 32.7], [0.92, 6.62, 30.92], [5.29, 5.99, 29.04], [5.97, 10.42, 41.41], [4.08, 9.79, 39.67], [5.97, 10.42, 37.93], [4.08, 9.79, 36.19], [5.97, 10.42, 34.45], [4.08, 9.78, 32.72], [5.96, 10.41, 30.98], [4.06, 9.79, 29.22], [2.19, 9.16, 41.41], [0.31, 8.53, 39.67], [2.19, 9.16, 37.93], [0.31, 8.53, 36.19], [2.19, 9.16, 34.45], [0.3, 8.51, 32.69], [2.19, 9.15, 30.97], [0.29, 8.52, 29.18]], "largest_force_eV_per_A": 0.069}, "notes_on_the_results": {"known_limit": "Against measurements of liquid metals on crystals with a gap, this method's works of separation did worse than predicting no change. They are those of ideal, clean faces, and can be many times the measured ones, above all on diamond, SiC and nitrides. Our DFT code often warns that a k-mesh, which is shifted off Γ, lacks the crystal's symmetry. For 107 bulk crystals with that warning, the HSE06 gaps were within 0.1 eV of VASP's. Its effect on the slabs is untested. ", "warnings": ["ZnSnSb₂'s bare levels, and so the dipole, are those of its partly filled plane, and may be far from a real surface's. So may the line-up, where the crystals hardly bond.", "r²SCAN all but closes ZnSnSb₂'s gap, so its edges are less sure.", "The Fermi level has reached r²SCAN's own valence band, whose carriers hold it back, so the barriers are less sure. The edges are read just behind the relaxed atoms.", "A negative barrier's size isn't reliable, since the edges were corrected after the charge had settled, and the k-mesh misses the band's extremum. It means that there is little or no barrier, and that the other is about the gap.", "The MnAl that is made as a ferromagnet has extra Mn (Fang et al., Sci. Rep. 8, 2525), which this crystal lacks.", "The joined cell has rearranged, moving an atom of Sb in ZnSnSb₂ by 2.7 Å, and another search could end elsewhere.", "Alone, the slab of ZnSnSb₂ has rearranged, moving an atom of Zn by 1.3 Å. Its bare levels are that slab's, and the work is measured against it."]}, "run_times": ["structure search with the learned potential PET-MAD and D3 (136 atoms): 235 s on 16 vCPUs (Intel Xeon).", "r²SCAN+rVV10 potentials and edges of a bulk crystal in our DFT code (8 atoms): 10 s on 16 vCPUs (AMD EPYC).", "HSE06 band edges of a bulk crystal in our DFT code (8 atoms): 34 s on 16 vCPUs (Intel Xeon).", "r²SCAN+rVV10 relaxation of a slab in our DFT code, 5 runs (56 to 136 atoms): 97 to 2,922 s each on 16 vCPUs (AMD EPYC).", "r²SCAN+rVV10 single point of a slab in our DFT code, 2 runs (136 atoms): 410 to 686 s each on 60 vCPUs (AMD EPYC, Intel Xeon).", "r²SCAN+rVV10 single point of a slab in our DFT code, 4 runs (56 to 80 atoms): 54 to 303 s each on 16 vCPUs (AMD EPYC, Intel Xeon)."]}